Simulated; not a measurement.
{"formula": "BaO", "space_group": "P6_3/mmc", "property": "point defect", "of": {"defect": "interstitial H"}, "method": {"name": "r²SCAN supercell at one k-point, searched from several starting structures in PBEsol, relaxed in VASP, given its energies by single points in our DFT code, corrected for its size, and set against HSE06's band edges", "program": "VASP 6.6.1 for the supercells' structures, with our DFT code for their energies, our DFT code for the band edges and the permittivity, and pydefect 0.10.1 for the correction", "known_error": "Hydrogen's levels were 0.07 eV from measured ones on average in eight semiconductors, though in wide gaps it came out deep where a shallow state is also seen; formation energies were 0.5 eV off for Schottky and Frenkel pairs, nearly all in halides, and a like calculation of neutral oxygen vacancies was 0.8 eV off. All those tests but the oxygen vacancies' had VASP's energies for the supercells, and not our DFT code's. The cells weren't relaxed again in our DFT code, which would usually change the energies only slightly."}, "notes": ["Charges from +1 to −1 were calculated, in a supercell of 48 atoms whose images lie 10.1 Å apart. There, at one mean-value k-point, away from Γ, VASP relaxed ten defect structures with PBEsol, and then, with r²SCAN, the best at each charge that the defect held. A relaxation stops, often at its first step in the second functional, once it is predicted to gain under 4 meV more in the first or 8 meV in the second, and that gain is counted. One that runs out of steps may have up to 50 meV left. The size correction (after Kumagai and Oba) uses a static permittivity of 16 to 38 by axis.", "The remaining notes are on the crystal's structure and ground state.", "A real form can lie above another if it is made at high pressure or temperature. DFT can also misrank two forms, as r²SCAN puts rutile above anatase, and hcp Co above bcc.", "The gap in r²SCAN is typically 20 to 30% too narrow, by our tests."], "caution": "Some of these results are doubtful; see the notes after them.", "structure": {"cell": {"a": 3.787, "c": 6.616}, "sites": [["Ba", "2c", "1/3", "2/3", 0.25], ["O", "2a", 0, 0, 0]], "relaxed_in": "r²SCAN", "starting_structure": "a calculated one from the Materials Project"}, "values": {"host_band_gap_eV": 3.81, "stable_charges": [1, -1], "further_charges_may_be_stable": true, "transition_levels": [{"charges": "+1/-1", "above_valence_band_eV": 2.81, "below_conduction_band_eV": 1.0}], "formation_energy_with_fermi_level_at_valence_band_top_eV": {"+1": -1.29, "-1": 4.32}, "formation_energy_with_fermi_level_in_mid_gap_eV": 0.61, "growth_for_these_energies": {"favours_the_defect": "most", "chemical_potentials_from_elements_at_0_K_eV": {"H": -0.71}, "in_equilibrium_with": ["H₂ gas at 1000 K and 1 bar"]}}, "ground_state": {"method": "r²SCAN", "program": "our DFT code", "energy_above_hull_meV_per_atom": 15, "magnetic_order": "none"}, "notes_on_the_results": {"notes": ["Aligned by the mean electrostatic potential, HSE06's valence-band top lies 0.70 eV below r²SCAN's, and its conduction-band bottom 0.34 eV above r²SCAN's, whose gap is 2.77 eV with the supercell's settings. Unless it is said below, a deep level stays put while those edges move, so its depth changes by that edge's shift.", "The formation energies and levels are from single points in our DFT code with r²SCAN, at the same k-point, on the structures that VASP relaxed: the perfect cell's and the defect's at charges of +1, 0 and −1. The elements' energies are our DFT code's too, as the chemical potentials are. The structures, the spins, the orbitals that decide which states count and the trapped electron's binding are VASP's. So are r²SCAN's own gap and band edges above.", "The level (+1/−1) is where those two charges cross, but the charge 0 may be stable between them, since the search for a trapped electron found only one that has at most a quarter of its orbital on any one atom, and whose depth this method can't give. The charge of −1 may not be stable at all, since the state at a charge of 0 may lie lower.", "At a charge of +1, it has 1 O at 0.95 Å. At a charge of −1, it has 4 Ba at 2.29 to 2.55 Å and 3 O at 2.65 Å.", "These further numbers aren't settled. A state at a charge of 0 isn't counted, since a carrier might trap itself more deeply. If it is counted, then by r²SCAN's own states, at +1, 0 and −1, (+1/0) lies 0.52 eV inside the conduction band. At a charge of 0 the search for a trapped electron found one that is bound by 0.21 eV, but only 19% of it lies on its leading atom. The distortion that traps the electron costs 1.54 eV, so that its light would peak at 2.05 eV.", "H₂ is taken as no richer than at 1000 K and 1 bar, and all else is at 0 K. Steam and hydrogen's other gaseous compounds are counted only as solids at 0 K, so in a crystal that hydrogen reduces easily the true formation energy is higher. With the Fermi level less than 1.29 eV above the valence-band top its energy is below zero, so it would form until it had pushed the Fermi level back.", "Only the nearest neighbours are listed, so longer bonds may be left out. HSE06 often makes so wide a gap too narrow, by a few tenths of an eV or, in the widest, by over 2 eV, so levels may lie further from one edge or both than is given, and one just inside the true gap may be missed. The edges' error also passes into the formation energies of charged states, and of those with a shallow or localised carrier.", "The remaining notes are on the crystal's structure and ground state.", "The crystal lies 15 meV per atom above another structure of this formula, a measured one (COD 9008599) in space group Fm-3m."]}, "run_times": {"this_property": ["Our DFT code, r²SCAN single point, 5 runs: from 4 s (4 atoms, 144 k-points) to 62 s (49 atoms, 1 k-point, spin-polarised) on 4 vCPUs (Intel Xeon), summing to 2.3 min.", "Our DFT code, HSE06 single point with band energies (4 atoms, 144 k-points, bands at 1 k-point): 7 s on 16 vCPUs (AMD EPYC).", "Our DFT code, r²SCAN single point with band energies (4 atoms, 320 k-points, bands at 4 k-points): 7 s on 4 vCPUs (Intel Xeon Platinum 8259CL).", "Our DFT code, r²SCAN DFPT Γ-point phonons, permittivity and Born charges with their ground state (4 atoms, 196 k-points, 196-point k-mesh for the density and further k-points of its own for the field's response): 15 s on 4 vCPUs (Intel Xeon 6975P-C).", "pydefect, finite-size charge corrections, 13 runs: 2 to 3 s each on 4 vCPUs (AMD EPYC), summing to 29 s.", "Its runs, timed or not, include those on the perfect crystal, and any on an element, but not those behind its hull of competing phases."]}}